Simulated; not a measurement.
{"formula": "MgPdSn3", "space_group": "C2/m", "property": "orbital make-up of the electronic states", "method": {"name": "r²SCAN, with Löwdin's projections of the states", "program": "our DFT code", "known_error": "In our tests on 61 crystals, our DFT code and VASP agreed within 0.05 eV on a centre and 1 point on a share nine times in ten, but another choice of orbitals often changes a share by 10 to 60% of itself, and typically moves a centre by 0.1 eV, or by 0.3 for an early metal's d and 0.7 for a metal's p."}, "notes": ["Our DFT code projects the states on free atoms' orbitals, made orthogonal by Löwdin's method, and our own script averages over energy, so counts and shares are approximate.", "A shell's centre is the mean energy of the middle 80% of its filled states, over all its element's atoms, and its marks are the means around their 10% and 90% points. Its count includes its share of the bonds, so a formally empty shell has one too.", "Energies are from the Fermi level, and states are counted down to −12 eV, or −17 for Sn 5s and Sn 5p. A shell may have gaps between its marks, so its centre is a mean and needn't be a level. Weight in a distant band can pull a mark far out, and the centre too.", "Densities of states are of both spins, and are converged to about 5%, except beside narrow peaks and in dips. Those at the Fermi level are averaged over about 0.1 eV, so beside a steep edge they take in its tail.", "The rest of the states lies in shells that aren't named, such as most elements' outer s, or in no orbital, as between the atoms. Most metals' empty p shells aren't projected on, so their neighbours' counts and shares take in part of that weight.", "These states are calculated without spin–orbit coupling, which would split Sn 5p.", "The remaining notes are on the crystal's structure and ground state.", "r²SCAN puts grey tin, the reference for Sn, about 0.1 eV per atom too far below white tin, the metal (against the real difference in Mehl et al., arXiv:2010.07168). So a metal's formation energy can be about 0.1 eV too high for each Sn atom, as our fit to measured intermetallics also finds, with a wide scatter. That changes its energy above the hull only where elemental Sn is a competing phase."], "values": {"filled_shells": {"Pd 4d": {"electrons_per_atom": 9.4, "centre_eV": -3.8, "lower_mark_eV": -5.1, "upper_mark_eV": -2.5}, "Sn 5s": {"electrons_per_atom": 1.6, "centre_eV": -7.0, "lower_mark_eV": -9.8, "upper_mark_eV": -2.0}, "Sn 5p": {"electrons_per_atom": 2.6, "centre_eV": -3.12, "lower_mark_eV": -7.6, "upper_mark_eV": -0.6}}, "states_at_the_fermi_level_per_eV_per_atom": 0.32, "mean_states_per_eV_per_atom_in_ranges_from_the_fermi_level": {"−1.5 to 0 eV": 0.41, "−0.3 to 0 eV": 0.37, "0 to 0.3 eV": 0.34, "0 to 1.5 eV": 0.38}, "shares_at_the_fermi_level_percent": {"Sn 5p": 62, "Sn 5s": 14, "Pd 4d": 8, "the rest": 16}, "states_at_the_fermi_level_per_eV_per_atom_of_its_element": {"Pd 4d": 0.13, "Sn 5s": 0.073, "Sn 5p": 0.33}}, "structure": {"cell": {"a": 10.194, "b": 8.678, "c": 6.622, "beta": 126}, "sites": [["Mg", "4i", 0.0556, 0, 0.2606], ["Pd", "4i", 0.2582, 0, 0.1241], ["Sn", "4i", 0.4142, 0, 0.6605], ["Sn", "8j", 0.1969, 0.2009, 0.7349]], "relaxed_in": "r²SCAN", "starting_structure": "a calculated one from the Alexandria database"}, "ground_state": {"method": "r²SCAN", "program": "our DFT code", "energy_above_hull_meV_per_atom": 130, "magnetic_order": "none"}, "notes_on_the_results": {"notes": ["Within 1.5 eV of the Fermi level the density of states, per eV and atom and averaged over about 0.1 eV, is highest (0.49) at −1.05 eV. Within 1.5 eV of the Fermi level it is lowest (0.31) at +0.05 eV."]}, "run_times": {"this_property": ["Our DFT code, r²SCAN single point with density of states (10 atoms, 252 k-points, 1,452-point k-mesh for the density of states): 36 s on 16 vCPUs (AMD EPYC)."]}}